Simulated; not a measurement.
{"formula": "Mg2Ga2SeS4", "space_group": "P-3m1", "property": "infrared spectrum", "method": {"name": "r²SCAN+rVV10, from the harmonic vibrations at Γ and the Born charges, with the response to a field in r²SCAN", "program": "dft", "known_error": "In our tests of r²SCAN on 200 measured infrared and Raman lines of 41 crystals, half of the frequencies were within 1.6% and nine in ten within 7%, soft ones worst, but no intensity was compared with a measurement."}, "notes": ["By symmetry, the optical modes are 4A1g + 4Eg, seen in Raman spectra alone; and 4A2u + 4Eu, seen in infrared spectra alone.", "Only a few kinds of bond are examined in naming a mode's motion, so it may also stretch others.", "The lines are at their harmonic, transverse frequencies. Stability away from Γ wasn't calculated. Intensities are areas, averaged over directions and for a mole of the formula as it's written. A relative one has the largest as 100, and is null where symmetry forbids the line. Brackets give the direction of the field that is absorbed. Only the main shares of the kinetic energy are given."], "caution": "The crystal's structure or ground state is in some doubt; see the notes after the results.", "structure": {"cell": {"a": 3.734, "c": 15.343}, "sites": [["Mg", "2d", "1/3", "2/3", 0.1056], ["Ga", "2d", "1/3", "2/3", 0.6661], ["Se", "1a", 0, 0, 0], ["S", "2d", "1/3", "2/3", 0.3971], ["S", "2d", "1/3", "2/3", 0.8084]], "relaxed_in": "r²SCAN+rVV10", "starting_structure": "a calculated one, made by putting other elements into a structure from the Materials Project or the Crystallography Open Database and relaxing it with the learned potential PET-OMat"}, "values": {"infrared_active_lines": 8, "strongest_line_cm-1": 268, "its_intensity_km_per_mol": 1475, "total_intensity_km_per_mol": 3231, "highest_polar_longitudinal_frequency_cm-1": 463, "lines": [{"frequency_cm-1": 43, "symmetry": "Eg", "relative_intensity": null, "raman_active": true, "kinetic_energy": "Ga 68%, S 31%"}, {"frequency_cm-1": 56, "symmetry": "Eu (⊥ c)", "relative_intensity": 1, "raman_active": false, "kinetic_energy": "Ga 35%, Se 29%, S 23%"}, {"frequency_cm-1": 90, "symmetry": "A1g", "relative_intensity": null, "raman_active": true, "kinetic_energy": "Ga 53%, S 43%"}, {"frequency_cm-1": 105, "symmetry": "Eg", "relative_intensity": null, "raman_active": true, "kinetic_energy": "S 63%, Mg 33%"}, {"frequency_cm-1": 133, "symmetry": "Eu (⊥ c)", "relative_intensity": 3, "raman_active": false, "kinetic_energy": "Se 49%, S 40%"}, {"frequency_cm-1": 151, "symmetry": "A2u (∥ c)", "relative_intensity": 0, "raman_active": false, "kinetic_energy": "Se 62%, Ga 16%, S 16%"}, {"frequency_cm-1": 266, "symmetry": "A2u (∥ c)", "relative_intensity": 19, "raman_active": false, "kinetic_energy": "S 53%, Mg 30%"}, {"frequency_cm-1": 268, "symmetry": "Eu (⊥ c)", "relative_intensity": 100, "raman_active": false, "kinetic_energy": "S 69%, Ga 29%", "motion": "stretches Ga–S"}, {"frequency_cm-1": 269, "symmetry": "Eg", "relative_intensity": null, "raman_active": true, "kinetic_energy": "S 70%, Ga 28%", "motion": "stretches Ga–S"}, {"frequency_cm-1": 274, "symmetry": "Eu (⊥ c)", "relative_intensity": 58, "raman_active": false, "kinetic_energy": "Mg 62%, S 36%"}, {"frequency_cm-1": 275, "symmetry": "Eg", "relative_intensity": null, "raman_active": true, "kinetic_energy": "Mg 64%, S 36%"}, {"frequency_cm-1": 286, "symmetry": "A1g", "relative_intensity": null, "raman_active": true, "kinetic_energy": "S 75%, Mg 20%"}, {"frequency_cm-1": 329, "symmetry": "A2u (∥ c)", "relative_intensity": 6, "raman_active": false, "kinetic_energy": "Mg 51%, S 26%, Ga 17%"}, {"frequency_cm-1": 340, "symmetry": "A1g", "relative_intensity": null, "raman_active": true, "kinetic_energy": "Mg 68%, Ga 20%"}, {"frequency_cm-1": 431, "symmetry": "A2u (∥ c)", "relative_intensity": 32, "raman_active": false, "kinetic_energy": "S 74%, Ga 25%", "motion": "stretches Ga–S"}, {"frequency_cm-1": 463, "symmetry": "A1g", "relative_intensity": null, "raman_active": true, "kinetic_energy": "S 69%, Ga 23%", "motion": "stretches Ga–S"}]}, "ground_state": {"method": "r²SCAN+rVV10", "program": "dft", "energy_above_hull_meV_per_atom": 42, "magnetic_order": "none"}, "notes_on_the_results": {"notes": ["The Born charges, as means over directions and each element's atoms, are 2.20 for Mg, 2.58 for Ga, −2.28 for Se and −1.82 for S. A line's dipole needn't follow from the mean Born charges, since their principal values run from −2.39 to −1.02 for S.", "The remaining notes are on the crystal's structure and ground state.", "At its size, the gap in r²SCAN+rVV10 is typically 20 to 40% too narrow, by our tests, and can be under half the real one."]}, "run_times": {"this_property": ["r²SCAN+rVV10 finite-difference Γ-point phonons with their ground state (9 atoms, 144 k-points): 30 s on 16 vCPUs (AMD EPYC).", "r²SCAN DFPT permittivity and Born charges with their ground state (9 atoms, 144 k-points, 432-point k-mesh for the density and further k-points of its own for the field's response): 70 s on 4 vCPUs (AMD EPYC 9R45).", "Together these used 13 vCPU-minutes."]}}